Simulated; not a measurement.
{"formula": "Sr2Ag5Ga5", "space_group": "Pmmm", "property": "optical response and colour of a metal", "method": {"name": "r²SCAN", "program": "dft", "known_error": "In our tests on 21 metals, its reflectance near 633 nm missed the measured one by 4 percentage points in the median, but by 19 to 28 in copper, TiN and AuAl₂, and in an earlier test by 38 in VN."}, "notes": ["The spectrum is that of independent particles, without local fields or spin–orbit coupling. The free electrons' damping isn't calculated, but taken as 0.1 eV. The transitions between bands are smeared by 0.1 eV, and their lifetimes, which would smooth peaks and dips, are left out.", "A reflectance is a flat surface's at normal incidence, and the colour is that of its mirror reflection in daylight. They and ε are means over polarisations. The film is free-standing and has that mean ε, and the sunlight is AM1.5G. The sphere is far smaller than the wavelength, and a value for a range is a mean over photon energy.", "r²SCAN puts the filled d bands of Ag too high, so any transitions from them begin too low, in a true metal by some tenths of an eV.", "The lowest plasmon is taken as the first energy at which ε₁ rises through zero with an ε₂ under 2, or under 5 if that zero is sharp. The strongest peak of energy loss can lie far higher. Over 8 eV ε₁ often grazes zero, so the plasmon can be many eV wide, and another zero could have counted. Its energy hasn't been tested against measurement."], "values": {"unscreened_plasma_energy_of_free_electrons_eV": 5.6, "least_unscreened_plasma_energy_over_polarisations_eV": 4.87, "polarisation_of_plasmon_and_onset": "along a", "lowest_plasmon_eV": 11.27, "interband_onset_eV": null, "reflectance_percent": {"450 nm": 61, "550 nm": 63, "633 nm": 61, "650 nm": 61}, "permittivity_at_633_nm": {"ε1": -8.1, "ε2": 16}, "interband_ε2": {"0.5 eV": 66, "0.75 eV": 45, "1 eV": 26, "1.25 eV": 24, "1.5 eV": 20, "2 eV": 15, "3 eV": 8.7, "5 eV": 4.7}, "plasmonic_quality_−ε1/ε2_at_633_nm": 0.52, "colour_CIELAB": {"L*": 83, "a*": -2, "b*": 1, "C*": 2}, "sunlight_absorbed_by_an_opaque_piece_percent": 30, "daylight_through_a_10_nm_film_percent": 27, "width_of_hyperbolic_range_eV": 0.0, "absorption_of_a_small_sphere_in_water_um2_per_um3": {"400 to 700 nm": 20, "700 to 1350 nm": 4.7}, "mean_interband_ε2_from_800_to_2500_nm": 33}, "structure": {"cell": {"a": 4.477, "b": 5.525, "c": 9.847}, "sites": [["Sr", "1a", 0, 0, 0], ["Sr", "1g", 0, 0.5, 0.5], ["Ag", "1d", 0.5, 0, 0.5], ["Ag", "2q", 0, 0, 0.3206], ["Ag", "2r", 0, 0.5, 0.1656], ["Ga", "1f", 0.5, 0.5, 0], ["Ga", "4v", 0.5, 0.2522, 0.2527]], "relaxed_in": "r²SCAN", "starting_structure": "a calculated one from the Alexandria database"}, "ground_state": {"method": "r²SCAN", "program": "dft", "energy_above_hull_meV_per_atom": 51, "magnetic_order": "none"}, "notes_on_the_results": {"notes": ["The free electrons' plasma energy is 5.60 eV (6.1 along a, 5.8 along b and 4.9 along c). The plasmon is given for light polarised along a, where the crystal conducts best. That polarisation's ε₁ first rises through zero at 1.97 eV, but with an ε₂ of 14 that is too damped to count as a plasmon. The lowest zero that is sharp, or has little loss, is the plasmon at 11.27 eV.", "For light polarised along a, the ε₂ of the transitions between bands is already over 1 at 0.3 eV, the lowest energy that is looked at, so no onset is given. A clear window, in which it stays under 1 just above the plasmon, is looked for only where the plasmon lies under 5 eV.", "At 633 nm, by axis, ε is −0.15 + 13i along a, −13 + 17i along b and −11 + 17i along c. Depending on the polarisation, it reflects 47% along a, 69% along b and 66% along c, a contrast of 22 points.", "The absorption of a small sphere of it in water has no strong, clear peak between 0.5 and 5 eV, but rises to 107 μm² per μm³ by 5 eV. The sphere's plasmon needs ε₁ near −3.5 and a small ε₂.", "From 1.98 eV to 2.03 eV, ε₁ is negative for one polarisation and positive for another. But to count as hyperbolic it has to be larger in size than ε₂ in both, and no such range is 0.05 eV wide. Within that stretch it comes nearest at 2.00 eV, where ε is 0.27 + 15i along a, −13 + 17i along b and −11 + 16i along c."]}, "run_times": {"this_property": ["r²SCAN single point with independent-particle optics (12 atoms, 252 k-points, 126-point k-mesh for the optics, 173 bands, k·p interpolation between the k-points): 7.9 min on 4 vCPUs (Intel Xeon)."]}}